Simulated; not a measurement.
{"formula": "La2AgZn3Sn4", "space_group": "P-4m2", "property": "optical response and colour of a metal", "method": {"name": "r²SCAN", "program": "dft", "known_error": "In our tests on 21 metals, its reflectance near 633 nm missed the measured one by 4 percentage points in the median, but by 19 to 28 in copper, TiN and AuAl₂, and in an earlier test by 38 in VN."}, "notes": ["The spectrum is that of independent particles, without local fields or spin–orbit coupling. The free electrons' damping isn't calculated, but taken as 0.1 eV. The transitions between bands are smeared by 0.1 eV, and their lifetimes, which would smooth peaks and dips, are left out.", "A reflectance is a flat surface's at normal incidence, and the colour is that of its mirror reflection in daylight. They and ε are means over polarisations. The film is free-standing and has that mean ε, and the sunlight is AM1.5G. The sphere is far smaller than the wavelength, and a value for a range is a mean over photon energy.", "r²SCAN misplaces the f levels of La, so the transitions from or to them are unreliable.", "The lowest plasmon is taken as the first energy at which ε₁ rises through zero with an ε₂ under 2, or under 5 if that zero is sharp. The strongest peak of energy loss can lie far higher. Over 8 eV ε₁ often grazes zero, so the plasmon can be many eV wide, and another zero could have counted. Its energy hasn't been tested against measurement."], "values": {"unscreened_plasma_energy_of_free_electrons_eV": 4.15, "least_unscreened_plasma_energy_over_polarisations_eV": 1.6, "polarisation_of_plasmon_and_onset": "across c", "lowest_plasmon_eV": 12.52, "interband_onset_eV": null, "reflectance_percent": {"450 nm": 59, "550 nm": 59, "633 nm": 58, "650 nm": 59}, "permittivity_at_633_nm": {"ε1": -1.6, "ε2": 25}, "interband_ε2": {"0.5 eV": 46, "0.75 eV": 38, "1 eV": 39, "1.25 eV": 35, "1.5 eV": 33, "2 eV": 25, "3 eV": 17, "5 eV": 6.8}, "plasmonic_quality_−ε1/ε2_at_633_nm": 0.06, "colour_CIELAB": {"L*": 81, "a*": -1, "b*": 0, "C*": 1}, "sunlight_absorbed_by_an_opaque_piece_percent": 38, "daylight_through_a_10_nm_film_percent": 18, "width_of_hyperbolic_range_eV": 0.0, "absorption_of_a_small_sphere_in_water_um2_per_um3": {"400 to 700 nm": 13, "700 to 1350 nm": 4.2}, "mean_interband_ε2_from_800_to_2500_nm": 38}, "structure": {"cell": {"a": 4.664, "c": 10.951}, "sites": [["La", "2g", 0, 0.5, 0.2487], ["Ag", "1a", 0, 0, 0], ["Zn", "1b", 0.5, 0.5, 0], ["Zn", "2g", 0, 0.5, 0.6304], ["Sn", "1c", 0.5, 0.5, 0.5], ["Sn", "1d", 0, 0, 0.5], ["Sn", "2g", 0, 0.5, 0.8639]], "relaxed_in": "r²SCAN", "starting_structure": "a calculated one from the Alexandria database"}, "ground_state": {"method": "r²SCAN", "program": "dft", "energy_above_hull_meV_per_atom": 38, "magnetic_order": "none"}, "notes_on_the_results": {"notes": ["The free electrons' plasma energy is 4.15 eV (5.0 across c and 1.6 along c). The plasmon is given for light polarised across c, where the crystal conducts best. With the transitions between bands, the lowest plasmon lies at 12.52 eV, where that polarisation's ε₁ rises through zero and ε₂, with the free electrons' part, is 0.43.", "For light polarised across c, the ε₂ of the transitions between bands is already over 1 at 0.3 eV, the lowest energy that is looked at, so no onset is given. A clear window, in which it stays under 1 just above the plasmon, is looked for only where the plasmon lies under 5 eV.", "The absorption of a small sphere of it in water has no strong, clear peak between 0.5 and 5 eV, but rises to 78 μm² per μm³ by 5 eV. The sphere's plasmon needs ε₁ near −3.5 and a small ε₂.", "From 0.3 eV, the lowest energy that is looked at, to 1.59 eV, ε₁ is negative for one polarisation and positive for another. But to count as hyperbolic it has to be larger in size than ε₂ in both, and no such range is 0.05 eV wide. Within that stretch it comes nearest at 0.30 eV, where ε is −208 + 128i across c and 40 + 46i along c."]}, "run_times": {"this_property": ["r²SCAN single point with independent-particle optics (10 atoms, 256 k-points, 128-point k-mesh for the optics, 159 bands, k·p interpolation between the k-points): 72 s on 4 vCPUs (AMD EPYC)."]}}